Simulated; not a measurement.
{"formula": "C10H22O4SeSn2", "space_group": "P-1", "property": "relaxed structure and formation energy", "method": {"name": "r²SCAN+rVV10", "program": "dft", "known_error": "On molecular and organic crystals with hydrogen in our tests, none with a Hubbard U, it put 14 formation energies 0.1 eV per atom below their measured enthalpies, and made volumes 5% too small, on average. Its competing phases and elements may have used any of our builds. Put on one zero, their energies agreed within 0.13 meV per atom in nine of ten, but about one magnetic run in fifty ended in another state."}, "notes": ["The values with spin–orbit coupling rest on a further run, with no atom moved. All the others leave it out.", "The hull is built from a list of measured and predicted phases of these elements, in the same method. Most of those were relaxed by a learned potential and then loosely by DFT, which in a few left the potential's cell as it was.", "The formation energy leaves out zero-point energy, which matters with so much hydrogen.", "An organic compound can lie far above the hull and still keep, since its bonds change only over high barriers.", "The groups are judged by their atoms' distances, and leave out bonds to metals.", "A label such as Sn1 counts that element's sites, in the structure's order.", "Our list of phases has no other structure of this formula, so none was compared.", "The gap in r²SCAN+rVV10 is typically 20 to 30% too narrow, by our tests."], "structure": {"cell": {"a": 8.093, "b": 9.909, "c": 10.769, "alpha": 99.57, "beta": 100.98, "gamma": 110.69}, "sites": [["Sn", "2i", 0.1286, 0.4675, 0.2924], ["Sn", "2i", 0.3024, 0.097, 0.7596], ["H", "2i", 0.0788, 0.6023, 0.953], ["H", "2i", 0.0575, 1.0026, 0.2535], ["H", "2i", 0.0493, 0.7074, 0.2742], ["H", "2i", 0.0639, 0.9864, 0.8974], ["H", "2i", 0.0254, 0.7562, 0.9291], ["H", "2i", 0.0626, 0.1612, 0.8769], ["H", "2i", 0.1276, 0.2467, 0.405], ["H", "2i", 0.1385, 0.3998, 0.0381], ["H", "2i", 0.1392, -0.0146, 0.4981], ["H", "2i", 0.1221, 0.7133, 0.441], ["H", "2i", 0.1697, 0.4081, 0.5288], ["H", "2i", 0.2881, 0.7698, 0.3518], ["H", "2i", 0.3505, 0.3931, 0.4637], ["H", "2i", 0.3713, 1.0088, 0.5314], ["H", "2i", 0.3495, 0.7272, 0.1054], ["H", "2i", 0.362, 0.592, 0.8801], ["H", "2i", 0.3158, 0.1672, 0.5297], ["H", "2i", 0.3612, 0.9088, 0.1648], ["H", "2i", 0.4241, 0.666, 0.5885], ["H", "2i", 0.4215, 0.391, 0.0321], ["H", "2i", 0.436, 0.8689, 0.0237], ["H", "2i", 0.4992, 0.8643, 0.6418], ["C", "2i", 0.0305, 0.3646, 0.0874], ["C", "2i", 0.0643, 0.0561, 0.8292], ["C", "2i", 0.151, 0.6921, 0.3466], ["C", "2i", 0.204, 0.3668, 0.4412], ["C", "2i", 0.262, 0.7365, 0.6999], ["C", "2i", 0.2784, 0.0604, 0.5545], ["C", "2i", 0.4291, 0.8455, 0.1184], ["C", "2i", 0.4407, 0.7586, 0.667], ["C", "2i", 0.4657, 0.4438, 0.7869], ["C", "2i", 0.4941, 0.5939, 0.87], ["O", "2i", 0.1567, 0.6016, 0.6853], ["O", "2i", 0.2234, 0.8447, 0.7412], ["O", "2i", 0.3328, 0.3359, 0.8], ["O", "2i", 0.432, 0.5724, 0.2826], ["Se", "2i", 0.3726, 0.2261, 0.1783]], "relaxed_in": "r²SCAN+rVV10", "before_relaxation": {"source": "a measured one from the Crystallography Open Database", "space_group": "P-1", "cell": {"a": 8.294, "b": 10.043, "c": 11.496, "alpha": 99.03, "beta": 100.06, "gamma": 111.21}, "sites": [["Sn", "2i", 0.1094, 0.4606, 0.2904], ["Sn", "2i", 0.3124, 0.1044, 0.7608], ["H", "2i", 0.007, 0.5688, 0.9401], ["H", "2i", 0.0234, 0.9586, 0.2399], ["H", "2i", 0.0294, 0.6912, 0.3136], ["H", "2i", 0.0508, 0.9672, 0.8542], ["H", "2i", 0.0783, 0.7258, 0.9143], ["H", "2i", 0.0922, 0.1355, 0.8905], ["H", "2i", 0.0992, 0.2726, 0.4241], ["H", "2i", 0.1188, 0.3469, 0.0748], ["H", "2i", 0.1719, 0.0618, 0.5289], ["H", "2i", 0.1804, 0.7183, 0.4288], ["H", "2i", 0.2266, 0.4294, 0.5054], ["H", "2i", 0.2289, 0.7441, 0.306], ["H", "2i", 0.2962, 0.3454, 0.4131], ["H", "2i", 0.316, 0.9946, 0.5398], ["H", "2i", 0.3507, 0.7705, 0.1234], ["H", "2i", 0.3742, 0.5849, 0.8615], ["H", "2i", 0.3749, 0.1647, 0.5556], ["H", "2i", 0.4106, 0.9408, 0.1397], ["H", "2i", 0.432, 0.6677, 0.6137], ["H", "2i", 0.4493, 0.3966, 0.0504], ["H", "2i", 0.4563, 0.8499, 0.0363], ["H", "2i", 0.494, 0.8391, 0.6427], ["C", "2i", 0.024, 0.365, 0.102], ["C", "2i", 0.075, 0.055, 0.825], ["C", "2i", 0.141, 0.684, 0.342], ["C", "2i", 0.194, 0.364, 0.427], ["C", "2i", 0.271, 0.737, 0.6976], ["C", "2i", 0.291, 0.078, 0.57], ["C", "2i", 0.443, 0.859, 0.118], ["C", "2i", 0.448, 0.753, 0.675], ["C", "2i", 0.481, 0.445, 0.792], ["C", "2i", 0.495, 0.593, 0.865], ["O", "2i", 0.1614, 0.6034, 0.683], ["O", "2i", 0.23, 0.8426, 0.7295], ["O", "2i", 0.35, 0.3348, 0.805], ["O", "2i", 0.418, 0.5631, 0.2707], ["Se", "2i", 0.3788, 0.2279, 0.179]]}}, "values": {"formation_energy_eV_per_atom": -0.317, "energy_above_hull_meV_per_atom": 173, "cohesive_energy_eV_per_atom": 4.15, "band_gap_eV": 4.03, "gap_is_direct": false, "least_direct_gap_eV": 4.04, "density_g_per_cm3": 2.26, "volume_Å3_per_atom": 9.83, "magnetic_order": "none", "formation_energy_with_spin_orbit_eV_per_atom": -0.316, "band_gap_with_spin_orbit_eV": 4.02, "least_direct_gap_with_spin_orbit_eV": 4.03, "covalent_groups_of_non_metals_per_formula_unit": {"CH3": 6, "C4H4O4Se": 1}, "dimensions_of_bonding": 2, "is_polar": false, "nearest_neighbours_Å": {"H–C": 1.09, "C–O": 1.25, "C–Se": 1.94, "Sn–C": 2.13}, "neighbours": {"Sn1 and Sn2": "3 C at 2.13 to 2.14 Å and 2 O at 2.24 to 2.33 Å", "H1, H2, H3, H4, H5, H6, H7, H8, H9, H10, H11, H12, H13, H14, H15, H16, H17, H18, H19, H20, H21 and H22": "1 C at 1.09 to 1.10 Å", "C1, C2, C3, C4, C6 and C7": "3 H at 1.09 Å and 1 Sn at 2.13 to 2.14 Å", "C5 and C9": "2 O at 1.25 to 1.27 Å (123 to 124° apart) and 1 C at 1.50 to 1.52 Å", "C8 and C10": "2 H at 1.09 to 1.10 Å (107 to 111° apart), 1 C at 1.50 to 1.52 Å and 1 Se at 1.94 to 1.97 Å (C–C–Se 110 to 119°)", "O1, O2, O3 and O4": "1 C at 1.25 to 1.27 Å and 1 Sn at 2.24 to 2.33 Å (C–O–Sn 123 to 144°)", "Se": "2 C at 1.94 and 1.97 Å (100° apart)"}, "lowest_mixture_of_other_formulas": [{"formula": "CH4", "space_group": "I-43m", "share_of_atoms": 0.641, "formation_energy_eV_per_atom": -0.258, "structure_is_from": "the Materials Project"}, {"formula": "C", "share_of_atoms": 0.128}, {"formula": "SnO2", "space_group": "P4_2/mnm", "share_of_atoms": 0.115, "formation_energy_eV_per_atom": -1.953, "structure_is_from": "the Materials Project"}, {"formula": "H2O", "space_group": "R-3", "share_of_atoms": 0.077, "formation_energy_eV_per_atom": -1.067, "structure_is_from": "the Materials Project"}, {"formula": "SnSe2", "space_group": "P-3m1", "share_of_atoms": 0.038, "formation_energy_eV_per_atom": -0.443, "structure_is_from": "the Materials Project"}], "energy_above_that_mixture_meV_per_atom": 173}, "measured": ["Measured at 298 K: a = 8.294 Å, b = 10.043 Å, c = 11.496 Å, α = 99.03°, β = 100.06° and γ = 111.21° (Li et al., RSC Adv., 2016; COD 7224601). The relaxed volume is 10.1% smaller. In the measured cell, the relaxed fractional coordinates put every atom but H within 0.21 Å of its measured place, and every H within 0.72 Å. A measured place of H is often rough, above all where it was found with X-rays, which hardly see H and put it too near the atom that it is bonded to."], "notes_on_the_results": {"notes": ["DFT reaches this structure both by itself and after a learned potential has taken the relaxation's first steps. No distortion of lower symmetry was looked for, except any that an order of spins or orbitals brings, so the crystal may be unstable against one.", "Its volume ends 10% smaller and its cell's c ends 6% shorter than in the measured structure from which it began. The calculation leaves out thermal and zero-point expansion.", "The strongest bonds, judged by their lengths, form layers, and the shortest contact between those is H–H at 2.25 Å. Between atoms other than H it is C–O at 3.38 Å.", "The formation energy is relative to grey Sn, H₂ molecules, graphite, O₂ molecules and trigonal Se.", "No moments survive from a start with parallel spins.", "The band gap is indirect, from the zone-boundary point k = (0, 0.5, −0.5) to a point near k = (−0.02, 0.2, 0.14). The least direct gap lies at a point near k = (0, 0.2, 0.02). Here k is in the reciprocal axes of the conventional cell."]}, "run_times": {"relaxation_and_ground_state": ["The learned potential PET-MAD, first guess at the structure, which DFT may not use (78 atoms): 42 s on 4 vCPUs (Intel Xeon).", "r²SCAN+rVV10 single point, 3 runs (78 atoms): from 12 s (12 k-points) to 23 s (18 k-points, spin-polarised) on 16 vCPUs (AMD EPYC), summing to 58 s.", "r²SCAN+rVV10 relaxation, 5 runs (78 atoms): from 13 s (12 k-points, 2 steps) to 69 s (18 k-points, 14 steps) on 16 vCPUs (AMD EPYC), summing to 3.1 min.", "r²SCAN+rVV10 single point with band energies, 2 runs (78 atoms, 18 k-points): 32 s (bands at 39 k-points) and 57 s (bands at 96 k-points) on 16 vCPUs (AMD EPYC).", "r²SCAN+rVV10+SOC single point with band energies (78 atoms, 12 k-points, bands at 15 k-points): 41 s on 16 vCPUs (AMD EPYC).", "Together these used 1.7 vCPU-hours."]}}